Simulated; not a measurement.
{"formula": "Co3Pd", "space_group": "P-6m2", "property": "magnetic moments under pressure", "method": {"name": "r²SCAN, from cells of slightly less and more volume with the shape and atoms relaxed, at 0 K", "program": "dft", "known_error": "In our tests of r²SCAN on three strongly magnetic metals, the net moment's fall with pressure was within 12% of the measured one in two of them, but three times too small in YFe₂, and in 29 crystals whose d ln m/d ln V was 1 or more, another meta-GGA found no magnetic order in half, and typically differed by a factor of two in the rest."}, "notes": ["The remaining notes are on the crystal's structure and ground state.", "r²SCAN puts the magnetic metals Cr, Fe and Co too low in energy beside many of their compounds, so one that has been made can seem unstable, most of all where that element is among its competing phases.", "r²SCAN can give a metal moments that are too large, or that the real one lacks, and can choose the wrong order."], "caution": "The crystal's structure or ground state is in some doubt; see the notes after the results.", "values": {"log_moment_slope_with_log_volume": 0.47, "hydrostatic_bulk_modulus_GPa": 202}, "structure": {"cell": {"a": 2.592, "c": 8.221}, "sites": [["Co", "1a", 0, 0, 0], ["Co", "2h", "1/3", "2/3", 0.2344], ["Pd", "1b", 0, 0, 0.5]], "relaxed_in": "r²SCAN", "starting_structure": "a guess, made by putting other elements into another crystal's structure, and relaxing or resizing it with learned potentials"}, "ground_state": {"method": "r²SCAN", "program": "dft", "energy_above_hull_meV_per_atom": 91, "magnetic_order": "ferromagnetic"}, "notes_on_the_results": {"notes": ["With 2% less and more volume (steps of 0.02 in ln V), and the shape and atoms relaxed, in the same magnetic order, the pressure changes by +4.24 and −3.85 GPa, which is a bulk modulus of 202 GPa. Each 1% of volume changes a by 0.35% and c by 0.29%.", "The integral of the spin density's size, which is 1.72 μB per atom, changes by −0.99% when squeezed and by +0.90% when stretched, so d ln m/d ln V is 0.47. The net moment changes by −0.057 and +0.050 μB per formula unit.", "The remaining notes are on the crystal's structure and ground state.", "Another structure of this formula, one built by analogy with a form of Co₃Pt, in space group P6_3/mmc, lies 67 meV per atom below the crystal."]}, "run_times": {"this_property": ["r²SCAN relaxation in a fixed cell, 5 runs (4 atoms, 5,000 k-points, spin-polarised): from 13 s to 40 s (both of those: 3 steps) on 16 vCPUs, summing to 2.3 min."]}}